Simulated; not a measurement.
{"material": "AlN with Lu on 16.7% of the cation sites, as a (0001) film at -1% biaxial strain", "series": ["AlN with 8 X on cation sites, in a cell of 48 formula units, as a film at -1% strain: the element X changes", "AlN with n Lu on cation sites, in a cell of 48 formula units, as a film at -1% strain: the number n changes", "AlN with 8 Lu on cation sites, in a cell of 48 formula units, as a film: the strain changes"], "method": "Plane-wave PAW DFT in our DFT code, with static nuclei, in a neutral periodic cell of 48 formula units, Al40Lu8N48. Structures were searched with the learned potential PET-MAD, which also proposed the steps, and relaxed on r²SCAN+rVV10's forces at the k-point (¼, ¼, ¼). Values in r²SCAN, PBEsol and LDA are each relaxed again in that functional, on its own lattice, and HSE06's are single points on the r²SCAN+rVV10 structures. Energies, gaps and charges are taken on four k-points that include Γ, after a search for lower electronic states, which also tries spin in the main method, and in the others if the gap is narrow. A gap is between the last filled and the first empty level there, a defect's included. The smooth cutoff is centred at 570 eV, or 510 eV in HSE06. The film is a bulk cell with no surfaces, whose plane is held at this strain from the same composition's stress-free wurtzite phase (positive is tensile). Its height is free. The cations are in one fixed quasi-random arrangement. Coordinations are Hoppe's effective ones, with their weighted bond lengths. The dopants' and vacancies' sites aren't searched again in the reversed state, so it can differ in energy. Uniform reversal is a climbing elastic band on which the columns of atoms along c are held in step. The atoms are otherwise free. A barrier is its top over the starting state. That top wasn't tested for a second unstable direction, so a lower way may lie beside it. The polarisation is half the charge that a reversal moves along c, by Berry phases. Those phases, and the images' and the reversed state's energies, are at (¼, ¼, ¼). The steepest slope is the field along c at which the band's own path would run downhill throughout. Nothing is relaxed in a field, so it only estimates the intrinsic coercive field. Real films switch by nuclei and moving walls, at lower fields. The free path holds no atoms, and its barrier depends on the cell's size. It was searched with PET-MAD, on which its way between the saddles rests. The other methods have only the saddle that is highest in the main one.", "known_errors": ["The checks against measurements give mean differences, for r²SCAN+rVV10 unless another method is named. Our marks were set beforehand. A value's is in brackets, and changes between compositions or stresses have to be within 50% of their size, with 80% going the right way.", "The polarisation, against the remanent one of AlScN, AlBN, AlYN, AlGdN, GaScN and ZnMgO films: 7% off on 15 values (mark 10%); the changes are 37% off; 6 of 6 go the right way. This met our marks.", "The steepest slope of a uniform reversal's energy against its polarisation, in stress-free cells, against alloy films' coercive fields: 4.0 times as large on 9 values (mark 50%). This missed our marks. In clamped AlScN it's 6 times. Films switch by nuclei and moving walls.", "That slope's relative changes, against those of coercive fields: the changes are 39% off; 12 of 14 go the right way. This met our marks.", "Barriers have no measured values. Other dopants weren't checked, nor the effects of vacancies.", "VASP's r²SCAN+rVV10 differs by 1% on 6 barriers (of 228 meV per formula unit on average).", "In undoped crystals, on 24 barriers (of 409 meV per formula unit on average), the differences from the RPA are 3% for r²SCAN+rVV10, 4% for r²SCAN, 8% for PBEsol, 4% for LDA and 2% for HSE06.", "The free path is searched twice, the second time harder, and the lower sound one is kept. ", "Our DFT code warns that the Berry phases' mesh is coarse, but 2×2×4 k-points changed 7 polarisations by 0.2% at most.", "Another quasi-random arrangement of the dopants changed 12 uniform barriers by 4% on average, and 19 meV per formula unit at most."], "starting_state": {"r²SCAN+rVV10": {"a_A": 3.175, "c_A": 5.088, "c_over_a": 1.603, "mean_u": 0.3827, "least_and_most_buckling_of_a_column_A": [0.31, 0.69], "volume_per_cation_site_A3": 22.21, "by_element": {"Al": {"coordination": 4.0, "bond_A": 1.896, "bader_charge_e": 2.49}, "Lu": {"coordination": 4.0, "bond_A": 2.14, "bader_charge_e": 1.93}, "N": {"coordination": 3.8, "bond_A": 1.914, "bader_charge_e": -2.4}}, "mean_stress_in_the_plane_GPa": -3.9}, "gap_eV": {"r²SCAN+rVV10": 4.22, "HSE06": 4.98}}, "uniform_reversal": {"by the layered hexagonal structure": {"motion": "Each buckled layer flattens, and buckles the other way.", "barrier_meV_per_formula_unit": {"r²SCAN+rVV10": 456.0, "r²SCAN": 459.3, "PBEsol": 413.8, "LDA": 422.9, "HSE06": 460.2}, "polarisation_uC_per_cm2": {"r²SCAN+rVV10": 127.3, "r²SCAN": 127.0, "PBEsol": 126.4, "LDA": 128.4}, "steepest_slope_as_a_field_there_and_back_MV_per_cm": {"r²SCAN+rVV10": [37.1, 36.9], "r²SCAN": [37.2, 37.1], "PBEsol": [33.7, 33.7], "LDA": [35.0, 35.0]}, "reversed_state's_energy_meV_per_formula_unit": {"r²SCAN+rVV10": 3.6, "r²SCAN": 3.5, "PBEsol": 3.0, "LDA": 3.2}, "r²SCAN+rVV10": {"anions'_mean_travel_against_the_cations_A": 1.193, "effective_charge_of_an_anion_over_that_travel_e": -2.96, "images": {"charge_switched_uC_per_cm2": [0.0, 6.6, 18.7, 38.4, 65.0, 95.1, 127.5, 159.5, 189.7, 216.4, 236.1, 248.2, 254.6], "energy_meV_per_formula_unit": [0.0, 17.0, 72.0, 169.3, 299.6, 411.4, 455.8, 412.4, 301.3, 171.2, 74.0, 19.8, 3.6], "largest_force_left_eV_per_A": 0.03}}, "top": {"r²SCAN+rVV10": {"a_A": 3.175, "c_A": 4.628, "c_over_a": 1.458, "mean_u": 0.5002, "least_and_most_buckling_of_a_column_A": [-0.01, 0.01], "volume_per_cation_site_A3": 20.2, "by_element": {"Al": {"coordination": 3.3, "bond_A": 1.81, "bader_charge_e": 2.52}, "Lu": {"coordination": 4.3, "bond_A": 2.099, "bader_charge_e": 1.9}, "N": {"coordination": 3.1, "bond_A": 1.829, "bader_charge_e": -2.41}}, "mean_stress_in_the_plane_GPa": -34.8}, "gap_eV": {"r²SCAN+rVV10": 2.66, "HSE06": 3.4}}}}, "lowest_free_path_found": {"search": "PET-MAD relaxed 10 paths, towards 1 reversed state. The one that was kept, by its r²SCAN+rVV10 top, began as the route by the layered hexagonal structure, taken by single columns. It has 21 high summits in PET-MAD, of which r²SCAN+rVV10 refined 2.", "barrier_meV_per_formula_unit": {"r²SCAN+rVV10": 74.8, "r²SCAN": 69.3, "PBEsol": 74.3, "LDA": 78.6, "HSE06": 66.2}, "r²SCAN+rVV10": {"barrier_eV_per_cell": 3.59, "barrier_over_the_lowest_uniform_one": 0.16, "columns_at_the_top": {"under a fifth of the way": 13, "on their way": 1, "over four fifths of the way": 10}}, "top": {"r²SCAN+rVV10": {"a_A": 3.175, "c_A": 5.216, "c_over_a": 1.643, "mean_u": 0.4799, "least_and_most_buckling_of_a_column_A": [-0.76, 0.73], "volume_per_cation_site_A3": 22.77, "by_element": {"Al": {"coordination": 3.9, "bond_A": 1.888, "bader_charge_e": 2.5}, "Lu": {"coordination": 4.0, "bond_A": 2.153, "bader_charge_e": 1.95}, "N": {"coordination": 3.7, "bond_A": 1.905, "bader_charge_e": -2.4}}, "mean_stress_in_the_plane_GPa": -4.0}, "gap_eV": {"r²SCAN+rVV10": 3.6, "HSE06": 4.32}}}, "changes": {"from": "AlN with Lu on 16.7% of the cation sites, as a (0001) film at 0% biaxial strain", "the barrier to uniform reversal by the layered hexagonal structure, in meV per formula unit": {"r²SCAN+rVV10": 74.6, "r²SCAN": 72.6, "PBEsol": 73.6, "LDA": 77.1, "HSE06": 72.8, "methods_agree_on_the_sign": "yes"}, "the barrier on the lowest free path found, in meV per formula unit": {"r²SCAN+rVV10": -2.2, "r²SCAN": -3.7, "PBEsol": -0.9, "LDA": -0.3, "HSE06": -5.8, "methods_agree_on_the_sign": "too close to tell"}, "the polarisation that reverses by the layered hexagonal structure, in μC/cm²": {"r²SCAN+rVV10": 5.4, "r²SCAN": 5.2, "PBEsol": 5.5, "LDA": 5.7, "methods_agree_on_the_sign": "yes"}}, "r²SCAN+rVV10_structure_at_the_top_by_the_layered_hexagonal_structure": {"cell_A": [[9.525, 0.0, 0.0], [0.0, 10.998, 0.0], [0.0, 0.0, 9.257]], "fractional_positions": {"Al": "0.9994 0.0038 0.9671; 0.1610 0.2459 0.9652; 0.9979 0.1635 0.2211; 0.1670 0.4080 0.2073; 0.9930 0.0009 0.4747; 0.1554 0.2477 0.4750; 0.9934 0.1673 0.7210; 0.1595 0.4064 0.7302; 0.0069 0.5017 0.9563; 0.1601 0.7574 0.9677; 0.0044 0.6748 0.2100; 0.1626 0.9276 0.2059; 0.9984 0.5045 0.4876; 0.1559 0.7535 0.4709; 0.9954 0.6681 0.7317; 0.1582 0.9244 0.7333; 0.3291 0.0034 0.9688; 0.5001 0.2478 0.9759; 0.3276 0.1729 0.2100; 0.5055 0.4001 0.2176; 0.5064 0.2431 0.4658; 0.3278 0.1644 0.7305; 0.3339 0.4912 0.9676; 0.4956 0.7495 0.9648; 0.4958 0.9286 0.2217; 0.5019 0.7528 0.4772; 0.5017 0.9230 0.7193; 0.8349 0.2552 0.9683; 0.6691 0.1616 0.2294; 0.6730 0.9975 0.4733; 0.8334 0.2510 0.4754; 0.6723 0.1616 0.7130; 0.8407 0.4188 0.7229; 0.6708 0.5011 0.9690; 0.8365 0.7470 0.9651; 0.8397 0.9194 0.2288; 0.6757 0.5021 0.4734; 0.8368 0.7502 0.4793; 0.6734 0.6732 0.7225; 0.8377 0.9154 0.7146", "Lu": "0.3274 0.0053 0.4710; 0.5145 0.4051 0.7228; 0.3213 0.6601 0.2165; 0.3311 0.4845 0.4665; 0.3272 0.6696 0.7212; 0.6699 0.9990 0.9705; 0.8495 0.4186 0.2223; 0.6652 0.6734 0.2211", "N": "0.9988 0.0045 0.2193; 0.1577 0.2461 0.2086; 0.9957 0.1635 0.4781; 0.1391 0.4047 0.4753; 0.9948 0.0051 0.7227; 0.1611 0.2425 0.7317; 0.9933 0.1677 0.9643; 0.1666 0.4115 0.9630; 0.0341 0.5181 0.2157; 0.1517 0.7692 0.1994; 0.9997 0.6655 0.4803; 0.1445 0.9114 0.4711; 0.0043 0.5015 0.7284; 0.1449 0.7644 0.7394; 0.9986 0.6648 0.9615; 0.1648 0.9256 0.9686; 0.3292 0.0084 0.2178; 0.5020 0.2373 0.2185; 0.3291 0.1938 0.4667; 0.5296 0.4036 0.4705; 0.3281 0.9993 0.7223; 0.5005 0.2203 0.7222; 0.3315 0.1689 0.9736; 0.5030 0.4138 0.9682; 0.3381 0.4682 0.2181; 0.4878 0.7713 0.2201; 0.3275 0.6801 0.4715; 0.5151 0.9139 0.4780; 0.3213 0.4833 0.7176; 0.5161 0.7598 0.7219; 0.3290 0.6602 0.9685; 0.4801 0.9109 0.9632; 0.6691 0.9971 0.2239; 0.8335 0.2348 0.2316; 0.6708 0.1615 0.4710; 0.8374 0.4192 0.4763; 0.6736 0.9982 0.7198; 0.8303 0.2544 0.7121; 0.6703 0.1846 0.9715; 0.8416 0.4192 0.9690; 0.6552 0.4900 0.2072; 0.8514 0.7595 0.2318; 0.6669 0.6662 0.4744; 0.8338 0.9154 0.4736; 0.6908 0.5135 0.7349; 0.8353 0.7527 0.7126; 0.6665 0.6709 0.9691; 0.8541 0.9052 0.9700"}}, "run_times": ["one route's r²SCAN+rVV10 relaxations and elastic bands in our DFT code, with starts and steps from PET-MAD (96 atoms): 1,091 s on 8 vCPUs (Intel Xeon).", "a search for paths with PET-MAD, and its r²SCAN+rVV10 saddles in our DFT code, 2 runs (96 atoms): 1,648 to 8,251 s each on 16 vCPUs (Intel Xeon).", "r²SCAN+rVV10 single points in our DFT code, with a search for lower electronic states and Bader charges (96 atoms): 312 s on 8 vCPUs (AMD EPYC 9755).", "the phases, bands and saddle relaxed again in r²SCAN, in our DFT code, with steps from PET-MAD (96 atoms): 1,360 s on 8 vCPUs (Intel Xeon).", "r²SCAN single points in our DFT code, with a search for lower electronic states (96 atoms): 64 s on 8 vCPUs (AMD EPYC 9755).", "the phases, bands and saddle relaxed again in PBEsol, in our DFT code, with steps from PET-MAD (96 atoms): 354 s on 8 vCPUs (Intel Xeon).", "PBEsol single points in our DFT code, with a search for lower electronic states (96 atoms): 80 s on 8 vCPUs (Intel Xeon).", "the phases, bands and saddle relaxed again in LDA, in our DFT code, with steps from PET-MAD (96 atoms): 1,126 s on 8 vCPUs (Intel Xeon).", "LDA single points in our DFT code, with a search for lower electronic states (96 atoms): 69 s on 8 vCPUs (Intel Xeon).", "HSE06 single points in our DFT code, with a search for lower electronic states (96 atoms): 26 s on one H100.", "r²SCAN+rVV10 single points in our DFT code, with a search for lower electronic states and Berry phases (96 atoms): 246 s on 8 vCPUs (Intel Xeon).", "r²SCAN single points in our DFT code, with a search for lower electronic states and Berry phases (96 atoms): 149 s on 8 vCPUs (AMD EPYC 9755).", "PBEsol single points in our DFT code, with a search for lower electronic states and Berry phases (96 atoms): 106 s on 8 vCPUs (Intel Xeon).", "LDA single points in our DFT code, with a search for lower electronic states and Berry phases (96 atoms): 105 s on 8 vCPUs (AMD EPYC)."]}